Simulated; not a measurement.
{"formula": "K2Pa2NpSe6", "space_group": "C2/m", "property": "orbital make-up of the electronic states", "method": {"name": "r²SCAN+rVV10, with Löwdin's projections of the states", "program": "our DFT code", "known_error": "In our tests on 61 crystals, our DFT code and VASP agreed within 0.05 eV on a centre and 1 point on a share nine times in ten, but another choice of orbitals often changes a share by 10 to 60% of itself, and typically moves a centre by 0.1 eV, or by 0.3 for an early metal's d and 0.7 for a metal's p."}, "notes": ["Our DFT code projects the states on free atoms' orbitals, made orthogonal by Löwdin's method, and our own script averages over energy, so counts and shares are approximate.", "A shell's centre is the mean energy of the middle 80% of its filled states, over all its element's atoms, and its marks are the means around their 10% and 90% points. Its count includes its share of the bonds, so a formally empty shell has one too.", "Energies are from the valence-band top, and states are counted down to −12 eV, or −17 for K 3p, Pa 6d, Np 6d and Se 4p. A shell may have gaps between its marks, so its centre is a mean and needn't be a level. Weight in a distant band can pull a mark far out, and the centre too.", "In reality the 5f states of Pa and Np are much changed by spin–orbit coupling and by correlation, which are left out, so their figures are only a rough guide.", "The shares of the highest filled and the lowest empty state are means over any states that are degenerate with them. Those within 0.3 eV can differ, since a flatter band nearby can outweigh that state.", "The rest of the states lies in shells that aren't named, such as most elements' outer s, or in no orbital, as between the atoms. Most metals' empty p shells aren't projected on, so their neighbours' counts and shares take in part of that weight.", "The d shells of Pa and Np are wide enough to take in part of the neighbours' states, so their weight in the filled states can be too high.", "These states are calculated without spin–orbit coupling, which would split Se 4p, and could mix or swap the make-up of the band edges.", "The remaining notes are on the crystal's structure and ground state.", "Few compounds of Pa have been made, so a missing competing phase is likelier than usual.", "A partly filled 5f shell has several states in r²SCAN, and a calculation can end in one that is up to 0.1 eV per atom above the lowest, with another gap and another ranking of the magnetic orders.", "The ground state's moments on protactinium and neptunium are the spins alone, without the orbital moments that spin–orbit coupling brings. The real moments on protactinium and neptunium, and their order, may be quite different, or they may vanish.", "r²SCAN puts the filled 5f levels of protactinium and neptunium too high and the empty ones too low, so the real gap may be much wider than r²SCAN's.", "With spin–orbit coupling a gap in r²SCAN+rVV10 is usually too narrow, so it needn't be nearer the real one than the gap without.", "r²SCAN+rVV10 can choose the wrong magnetic order, or give one to a crystal that really has none."], "caution": "The crystal's structure or ground state is in some doubt; see the notes after the results.", "structure": {"cell": {"a": 7.365, "b": 12.64, "c": 8.03, "beta": 107.21}, "sites": [["K", "4g", 0, 0.167, 0], ["Pa", "4h", 0, 0.3387, 0.5], ["Np", "2c", 0, 0, 0.5], ["Se", "4i", 0.2632, 0, 0.2868], ["Se", "8j", 0.2351, 0.1708, 0.7058]], "relaxed_in": "r²SCAN+rVV10", "starting_structure": "a calculated one from the Alexandria database"}, "values": {"filled_shells": {"K 3p": {"electrons_per_atom": 6.0, "centre_eV": -15.2, "lower_mark_eV": -15.3, "upper_mark_eV": -15.0}, "Pa 6d": {"electrons_per_atom": 2.3, "centre_eV": null, "lower_mark_eV": null, "upper_mark_eV": -2.1}, "Pa 5f": {"electrons_per_atom": 1.9, "centre_eV": -1.0, "lower_mark_eV": -3.4, "upper_mark_eV": 0.0}, "Np 6d": {"electrons_per_atom": 1.9, "centre_eV": null, "lower_mark_eV": null, "upper_mark_eV": -3.1}, "Np 5f": {"electrons_per_atom": 4.2, "centre_eV": -1.5, "lower_mark_eV": -2.9, "upper_mark_eV": -1.3}, "Se 4p": {"electrons_per_atom": 4.6, "centre_eV": -3.66, "lower_mark_eV": -4.8, "upper_mark_eV": -2.8}}, "shares_within_0.3_eV_of_the_valence_band_top_percent": {"Pa 5f": 79, "Pa 6d": 14, "Se 4p": 3, "Np 6d": 1, "Np 5f": 1, "the rest": 3}, "shares_within_0.3_eV_of_the_conduction_band_bottom_percent": {"Pa 5f": 51, "Pa 6d": 25, "Np 6d": 11, "Se 4p": 6, "Np 5f": 2, "the rest": 6}, "shares_of_the_highest_filled_state_percent": {"Pa 5f": 72, "Pa 6d": 19, "Se 4p": 3, "Np 5f": 2, "the rest": 5}, "shares_of_the_lowest_empty_state_percent": {"Pa 6d": 51, "Np 6d": 21, "Se 4p": 12, "Pa 5f": 4, "the rest": 11}}, "ground_state": {"method": "r²SCAN+rVV10", "program": "our DFT code", "energy_above_hull_meV_per_atom": 53, "magnetic_order": "antiferromagnetic", "kind_of_order_is_decided_in_this_method": false}, "notes_on_the_results": {"notes": ["Part of Pa 6d lies far down, among the s bands, which pull its lower mark down to −13.5 eV, and can pull its centre too, which comes out at −4.98 eV, so neither is given as a value.", "Part of Np 6d lies far down, among the s bands, which pull its lower mark down to −13.6 eV, and can pull its centre too, which comes out at −4.97 eV, so neither is given as a value.", "The highest energy at which K 3p holds most of the states is −15.11 eV, and the next band begins 0.75 eV above that.", "The remaining notes are on the crystal's structure and ground state.", "The magnetic order is undecided, since the lowest states are too close to rank with confidence."]}, "run_times": {"this_property": ["Our DFT code, r²SCAN+rVV10 single point with density of states (22 atoms, 75 k-points, 324-point k-mesh for the density of states, spin-polarised): 13 min on 16 vCPUs (Intel Xeon)."]}}